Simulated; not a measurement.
{"formula": "Zr2FePtBi2", "space_group": "I-42d", "property": "refractive index and optical absorption", "method": {"name": "r²SCAN by independent particles, moved to HSE06's gap, without excitons, local fields, phonons or spin–orbit coupling", "program": "dft", "known_error": "In our tests on 54 crystals with direct gaps over 1.2 eV, it missed the refractive index measured below the gap by 3% on average, while Abbe numbers were about a quarter too high, and absorption near the edge was often only half the measured."}, "notes": ["If p, d or f levels of Pt and Bi form a band edge, spin–orbit coupling mixes them, which can shrink the spread between polarisations.", "The onsets share the error of HSE06's gap. In our tests on eight compounds of Cr, Fe, Co or Ni without moments, HSE06's gap was always wider than the measured one, by 0.5 to 2.3 eV, about as much as it lay above plain r²SCAN's.", "The remaining notes are on the crystal's structure and ground state.", "r²SCAN puts the magnetic metals Cr, Fe and Co too low in energy beside many of their compounds, so one that has been made can seem unstable, most of all where that element is among its competing phases."], "caution": "Some of these results are doubtful; see the notes after them.", "values": {"refractive_index_at_long_wavelengths": 4.27, "electronic_permittivity": 18.3, "refractive_index_at_589_nm": 6.35, "refractive_index_at_589_nm_by_polarisation": {"across c": 6.56, "along c": 5.94}, "birefringence_at_long_wavelengths": 0.043, "birefringence_at_589_nm": 0.621, "abbe_number": null, "onset_of_direct_absorption_at_1_per_μm_eV": 1.65, "onset_above_band_gap_eV": 0.28, "onset_of_direct_absorption_at_10_per_μm_eV": 1.95, "direct_absorption_at_589_nm_per_μm": 45, "efficiency_of_an_ideal_solar_cell_0.5_μm_thick_by_direct_absorption_percent": 25.4}, "structure": {"cell": {"a": 6.374, "c": 12.62}, "sites": [["Zr", "8d", 0.2437, 0.25, 0.125], ["Fe", "4a", 0, 0, 0], ["Pt", "4b", 0, 0, 0.5], ["Bi", "8d", 0.7707, 0.25, 0.125]], "relaxed_in": "r²SCAN", "starting_structure": "a calculated one from the Open Quantum Materials Database"}, "ground_state": {"method": "r²SCAN", "program": "dft", "energy_above_hull_meV_per_atom": 71, "magnetic_order": "none"}, "notes_on_the_results": {"notes": ["Every transition is moved up by 0.41 eV, which makes the least direct gap 1.45 eV, as in HSE06. The band gap in HSE06 is 1.37 eV, and without phonons nothing is absorbed between the two.", "The transition across r²SCAN's least direct gap, at Γ, is allowed: its Kane energy 2|p|²/m is 1.10 eV, as a mean over polarisations (0.00 across c and 3.3 along c).", "Some polarisation reaches 1 per μm at 1.50 eV, and at 1.70 eV all of them do, a spread of 0.19 eV. By axis, it is first reached at 1.70 eV across c and 1.50 eV along c.", "Up to 8 eV, the mean ε₂, smoothed, has peaks of 26 at 2.2 eV, 29 at 2.8 eV and 20 at 4.4 eV.", "Light of 589 nm lies above the direct gap, so the index there is the real part of a complex one, which we haven't tested and which can change fast with the wavelength. The mean index doesn't rise from 656 nm to 486, where it is 6.00 and 4.98, so it has no Abbe number.", "Sunlight (AM1.5G) offers 34.0 mA/cm² above the band gap of 1.37 eV, of which a film 500 nm thick on a mirror, with no reflection at its front, absorbs 25.9 by direct transitions. With only the radiative loss of a perfect absorber with that gap, a film's efficiency would be 25.4%.", "Spin–orbit coupling, which is left out, narrows the least direct gap by 0.07 eV, and may move the onsets by as much.", "The remaining notes are on the crystal's structure and ground state.", "Spin–orbit coupling narrows the gap in r²SCAN little, if at all. In our tests on such compounds of Pb, Bi or Po, that gap was typically 20 to 30% narrower than HSE06's, which may itself be too wide."]}, "run_times": {"this_property": ["HSE06 single point with band energies (12 atoms, 75 k-points, bands at 4 k-points): 71 s on 16 vCPUs (AMD EPYC).", "r²SCAN single point with independent-particle optics, 2 runs (12 atoms, 147 k-points): 35 s (1 k-point for the optics, 58 empty bands) and 11 min (89 empty bands) on 4 vCPUs (AMD EPYC).", "Together these used 64 vCPU-minutes."]}}